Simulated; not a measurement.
{"material": "β-AlGaO₃/β-AlIn₀.₂₅Ga₀.₇₅O₃ on β-Al₀.₅Ga₁.₅O₃(010)", "family": "junctions of β-Ga₂O₃'s alloys", "design": {"substrate": "beta-Al0.5Ga1.5O3", "face": "010", "first": "beta-AlGaO3", "second": "beta-AlIn0.25Ga0.75O3"}, "junction": "β-AlGaO₃/β-AlIn₀.₂₅Ga₀.₇₅O₃ on β-Al₀.₅Ga₁.₅O₃(010)", "structure": "β-gallia", "substrate": "β-Al₀.₅Ga₁.₅O₃", "face": "(010)", "method": {"program": "dft", "version": "0.2.0 for most permittivities and relaxations of superlattices", "settings": "PAW at 520 eV. Each layer is relaxed in r²SCAN as a strained bulk crystal. Its band edges are those of a dielectric-dependent hybrid, which is PBE0 with its share of exact exchange set once to the inverse of the layer's electronic permittivity in r²SCAN. r²SCAN adds the shifts from a finer k-mesh and from spin–orbit coupling. The potentials at the atoms of an r²SCAN superlattice line up the two layers, whose middles are held while the interfaces relax, and the barriers are the mean of its two interfaces'."}, "check_against_measurements": {"summary": "The barrier for electrons was compared with 10 measured junctions of β-(Al,Ga)₂O₃ on β-Ga₂O₃ (Bhuiyan et al., 2020, 2021 and 2023; Wakabayashi et al., 2018), each a valence offset from photoemission plus measured gaps, with up to 52% Al, which was rounded to eighths. Its mean error was 0.07 eV in a value and 0.12 eV in a change between two junctions, but nine of the ten come from one laboratory and are uncertain by 0.15 to 0.2 eV, and four are on (100), which isn't offered here since its calculated value depends by up to 0.2 eV on where the alloy's cell is cut. The barrier for holes, on which the type of alignment rests, failed its check, and the face's effect, alloys with In or more Al, other substrates and the gaps are unchecked.", "properties": {"barrier for electrons": {"bar": "met", "least_change_taken_as_resolved": "0.2 eV"}}, "failed": {"barrier for holes": "an error in a change of 0.133 eV, against a bar of 0.06 and 0.125 for predicting no change"}}, "warnings": "An alloy is one small ordered cell, the interfaces are undoped, and the atoms don't vibrate. Whether a layer could be grown, or would relax its strain, separate or take another structure, is untested.", "definitions": "The barrier for electrons is the second layer's conduction edge less the first's, and that for holes is the first's valence edge less the second's. Of the four methods, the last is the result, and the only one that the check against measurements speaks of. The substrate only sets the lattice in the plane. Strain is positive under tension, against a lattice that in an alloy is interpolated linearly between calculated ones.", "barriers_from_the_first_layer_into_the_second_eV": {"r²SCAN": {"electrons": -0.444, "holes": 0.113}, "HSE06": {"electrons": -0.468, "holes": 0.09}, "dielectric-dependent hybrid": {"electrons": -0.491, "holes": 0.056}, "that hybrid with spin–orbit coupling": {"electrons": -0.49, "holes": 0.057}}, "calculated_alignment": "between straddling and staggered, as one barrier is under 0.1 eV", "layers": [{"material": "β-AlGaO₃", "is_an_ordered_model_of_an_alloy": true, "strains_along_the_cell_vectors_in_the_plane_percent": [0.82, 0.92], "principal_strains_in_the_plane_percent": [0.81, 0.96], "strain_along_the_growth_percent": -1.18, "mean_bonds_A": {"Al–O": 1.934, "Ga–O in tetrahedra": 1.847}, "electronic_permittivity_r2scan": 3.35, "share_of_exact_exchange": 0.298, "orbitals_of_the_edges_r2scan": {"valence": {"O 2p": 0.981, "Ga 4p": 0.007}, "conduction": {"O 2s": 0.305, "O 2p": 0.06, "Al 3s": 0.196, "Ga 4s": 0.425, "Ga 4p": 0.013}}, "gap_eV": {"r²SCAN": 3.864, "HSE06": 5.013, "dielectric-dependent hybrid": 6.26, "that hybrid with spin–orbit coupling": 6.261}, "structure_before_relaxing_A": {"symbols": ["O", "O", "O", "O", "O", "O", "O", "O", "O", "O", "O", "O", "Al", "Al", "Al", "Al", "Ga", "Ga", "Ga", "Ga"], "cell": [[5.761, 0.0, 0.0], [-2.910677, 11.787965, 0.0], [0.0, 0.0, 2.958312]], "positions": [[0.153448, 1.945014, 0.0], [2.739896, 2.039318, 0.0], [0.036881, 5.846831, 0.0], [2.813442, 5.941134, 0.0], [0.110427, 9.748647, 0.0], [2.696875, 9.842951, 0.0], [4.26878, 0.047152, 1.479156], [1.565766, 3.854665, 1.479156], [4.152213, 3.948968, 1.479156], [-1.30189, 7.838997, 1.479156], [1.284557, 7.933301, 1.479156], [-1.418457, 11.740813, 1.479156], [2.962416, 4.007908, 0.0], [-0.112093, 7.780057, 0.0], [1.343246, 1.886074, 1.479156], [1.507077, 9.901891, 1.479156], [4.318034, 1.060917, 0.0], [-1.467711, 10.727048, 0.0], [-0.012373, 4.833066, 1.479156], [2.862695, 6.954899, 1.479156]]}, "structure_after_relaxing_A": {"symbols": ["O", "O", "O", "O", "O", "O", "O", "O", "O", "O", "O", "O", "Al", "Al", "Al", "Al", "Ga", "Ga", "Ga", "Ga"], "cell": [[5.761, 0.0, 0.0], [-2.910677, 11.787965, 0.0], [0.0, 0.0, 2.93893]], "positions": [[0.19654, 1.929838, 0.0], [2.729912, 2.069231, 0.0], [0.038425, 5.911523, 0.0], [2.811898, 5.876442, -0.0], [0.120411, 9.718734, -0.0], [2.653783, 9.858127, 0.0], [4.267237, -0.01754, 1.469465], [1.575749, 3.824751, 1.469465], [4.109122, 3.964144, 1.469465], [-1.258799, 7.823821, 1.469465], [1.274574, 7.963214, 1.469465], [-1.416914, 11.805506, 1.469465], [2.932264, 4.009838, 0.0], [-0.081942, 7.778127, 0.0], [1.373397, 1.884144, 1.469465], [1.476926, 9.903821, 1.469465], [4.32818, 1.07619, 0.0], [-1.477857, 10.711776, 0.0], [-0.022519, 4.817793, 1.469465], [2.872842, 6.970172, 1.469465]]}}, {"material": "β-AlIn₀.₂₅Ga₀.₇₅O₃", "is_an_ordered_model_of_an_alloy": true, "strains_along_the_cell_vectors_in_the_plane_percent": [-0.1, -0.58], "principal_strains_in_the_plane_percent": [-0.89, 0.02], "strain_along_the_growth_percent": -0.02, "mean_bonds_A": {"In–O": 2.123, "Al–O": 1.945, "Ga–O in tetrahedra": 1.835, "Al–O in tetrahedra": 1.791}, "electronic_permittivity_r2scan": 3.39, "share_of_exact_exchange": 0.295, "orbitals_of_the_edges_r2scan": {"valence": {"O 2p": 0.98, "Al 3p": 0.007}, "conduction": {"O 2s": 0.288, "O 2p": 0.093, "In 5s": 0.162, "Al 3s": 0.136, "Al 3p": 0.008, "Ga 4s": 0.298, "Ga 4p": 0.011}}, "gap_eV": {"r²SCAN": 3.533, "HSE06": 4.635, "dielectric-dependent hybrid": 5.826, "that hybrid with spin–orbit coupling": 5.827}, "structure_before_relaxing_A": {"symbols": ["O", "O", "O", "O", "O", "O", "O", "O", "O", "O", "O", "O", "In", "Al", "Al", "Al", "Ga", "Al", "Ga", "Ga"], "cell": [[5.761, 0.0, 0.0], [-2.910677, 11.787965, 0.0], [0.0, 0.0, 3.028879]], "positions": [[0.153448, 1.945014, 0.0], [2.739896, 2.039318, 0.0], [0.036881, 5.846831, 0.0], [2.813442, 5.941134, 0.0], [0.110427, 9.748647, 0.0], [2.696875, 9.842951, 0.0], [4.26878, 0.047152, 1.514439], [1.565766, 3.854665, 1.514439], [4.152213, 3.948968, 1.514439], [-1.30189, 7.838997, 1.514439], [1.284557, 7.933301, 1.514439], [-1.418457, 11.740813, 1.514439], [2.962416, 4.007908, 0.0], [-0.112093, 7.780057, 0.0], [1.343246, 1.886074, 1.514439], [1.507077, 9.901891, 1.514439], [4.318034, 1.060917, 0.0], [-1.467711, 10.727048, 0.0], [-0.012373, 4.833066, 1.514439], [2.862695, 6.954899, 1.514439]]}, "structure_after_relaxing_A": {"symbols": ["O", "O", "O", "O", "O", "O", "O", "O", "O", "O", "O", "O", "In", "Al", "Al", "Al", "Ga", "Al", "Ga", "Ga"], "cell": [[5.761, 0.0, 0.0], [-2.910677, 11.787965, 0.0], [0.0, 0.0, 3.020245]], "positions": [[0.174436, 1.753321, 0.0], [2.643735, 1.851307, 0.0], [0.087383, 6.000572, -0.0], [2.847291, 6.13332, -0.0], [0.082972, 9.7778, -0.0], [2.672966, 9.877654, -0.0], [4.243055, -0.050461, 1.510123], [1.433836, 3.725862, 1.510123], [4.340337, 3.889642, 1.510123], [-1.201941, 7.91515, 1.510123], [1.26682, 8.054809, 1.510123], [-1.46854, 11.623596, 1.510123], [2.936977, 4.02231, -0.0], [-0.063631, 7.878767, -0.0], [1.294561, 1.714506, 1.510123], [1.481963, 9.93215, 1.510123], [4.285789, 0.97628, 0.0], [-1.494694, 10.685983, 0.0], [0.03834, 4.947483, 1.510123], [2.901571, 7.169602, 1.510123]]}}], "superlattice": {"thicknesses_A": {"β-AlGaO₃": 10.3, "β-AlIn₀.₂₅Ga₀.₇₅O₃": 10.6}, "atoms_held": [2, 5, 9, 12, 16, 19, 22, 25, 29, 32, 36, 39, 44, 47, 50, 53, 58, 61, 64, 67, 71, 74, 78, 81, 85, 88, 93, 96, 100, 103, 107, 110, 113, 116, 121, 124, 127, 130, 135, 138], "structure_before_relaxing_A": {"symbols": ["O", "O", "O", "O", "O", "O", "O", "O", "O", "O", "O", "O", "O", "O", "O", "O", "O", "O", "O", "O", "O", "O", "O", "O", "O", "O", "O", "O", "O", "O", "O", "O", "O", "O", "O", "O", "O", "O", "O", "O", "O", "O", "Al", "Al", "Al", "Al", "Al", "Al", "Al", "Al", "Al", "Al", "Al", "Al", "Al", "Al", "Ga", "Ga", "Ga", "Ga", "Ga", "Ga", "Ga", "Ga", "Ga", "Ga", "Ga", "Ga", "Ga", "Ga", "O", "O", "O", "O", "O", "O", "O", "O", "O", "O", "O", "O", "O", "O", "O", "O", "O", "O", "O", "O", "O", "O", "O", "O", "O", "O", "O", "O", "O", "O", "O", "O", "O", "O", "O", "O", "O", "O", "O", "O", "O", "O", "In", "In", "In", "Al", "Al", "Al", "Al", "Al", "Al", "Al", "Al", "Al", "Al", "Al", "Ga", "Ga", "Ga", "Al", "Al", "Al", "Al", "Ga", "Ga", "Ga", "Ga", "Ga", "Ga", "Ga"], "cell": [[5.761, 0.0, 0.0], [-2.910677, 11.787965, 0.0], [0.0, 0.0, 20.857112]], "positions": [[0.19654, 1.929838, 0.0], [0.19654, 1.929838, 2.93893], [0.19654, 1.929838, 5.87786], [0.19654, 1.929838, 8.81679], [2.729912, 2.069231, 2.93893], [2.729912, 2.069231, 5.87786], [2.729912, 2.069231, 8.81679], [0.038425, 5.911523, 0.0], [0.038425, 5.911523, 2.93893], [0.038425, 5.911523, 5.87786], [0.038425, 5.911523, 8.81679], [2.811898, 5.876442, 2.93893], [2.811898, 5.876442, 5.87786], [2.811898, 5.876442, 8.81679], [0.120411, 9.718734, 0.0], [0.120411, 9.718734, 2.93893], [0.120411, 9.718734, 5.87786], [0.120411, 9.718734, 8.81679], [2.653783, 9.858127, 2.93893], [2.653783, 9.858127, 5.87786], [2.653783, 9.858127, 8.81679], [1.35656, 11.770425, 1.469465], [1.35656, 11.770425, 4.408395], [1.35656, 11.770425, 7.347325], [1.575749, 3.824751, 1.469465], [1.575749, 3.824751, 4.408395], [1.575749, 3.824751, 7.347325], [1.575749, 3.824751, 10.286255], [4.109122, 3.964144, 1.469465], [4.109122, 3.964144, 4.408395], [4.109122, 3.964144, 7.347325], [-1.258799, 7.823821, 1.469465], [-1.258799, 7.823821, 4.408395], [-1.258799, 7.823821, 7.347325], [-1.258799, 7.823821, 10.286255], [1.274574, 7.963214, 1.469465], [1.274574, 7.963214, 4.408395], [1.274574, 7.963214, 7.347325], [1.493763, 0.017541, 1.469465], [1.493763, 0.017541, 4.408395], [1.493763, 0.017541, 7.347325], [1.493763, 0.017541, 10.286255], [2.932264, 4.009838, 0.0], [2.932264, 4.009838, 2.93893], [2.932264, 4.009838, 5.87786], [2.932264, 4.009838, 8.81679], [-0.081942, 7.778127, 2.93893], [-0.081942, 7.778127, 5.87786], [-0.081942, 7.778127, 8.81679], [1.373397, 1.884144, 1.469465], [1.373397, 1.884144, 4.408395], [1.373397, 1.884144, 7.347325], [1.476926, 9.903821, 1.469465], [1.476926, 9.903821, 4.408395], [1.476926, 9.903821, 7.347325], [1.476926, 9.903821, 10.286255], [4.32818, 1.07619, 0.0], [4.32818, 1.07619, 2.93893], [4.32818, 1.07619, 5.87786], [4.32818, 1.07619, 8.81679], [-1.477857, 10.711776, 2.93893], [-1.477857, 10.711776, 5.87786], [-1.477857, 10.711776, 8.81679], [-0.022519, 4.817793, 1.469465], [-0.022519, 4.817793, 4.408395], [-0.022519, 4.817793, 7.347325], [2.872842, 6.970172, 1.469465], [2.872842, 6.970172, 4.408395], [2.872842, 6.970172, 7.347325], [2.872842, 6.970172, 10.286255], [0.174436, 1.753321, 11.796377], [0.174436, 1.753321, 14.816622], [0.174436, 1.753321, 17.836867], [2.643735, 1.851307, 11.796377], [2.643735, 1.851307, 14.816622], [2.643735, 1.851307, 17.836867], [2.643735, 1.851307, -0.0], [0.087383, 6.000572, 11.796377], [0.087383, 6.000572, 14.816622], [0.087383, 6.000572, 17.836867], [2.847291, 6.13332, 11.796377], [2.847291, 6.13332, 14.816622], [2.847291, 6.13332, 17.836867], [2.847291, 6.13332, -0.0], [0.082972, 9.7778, 11.796377], [0.082972, 9.7778, 14.816622], [0.082972, 9.7778, 17.836867], [2.672966, 9.877654, 11.796377], [2.672966, 9.877654, 14.816622], [2.672966, 9.877654, 17.836867], [2.672966, 9.877654, -0.0], [1.332378, 11.737504, 10.286255], [1.332378, 11.737504, 13.3065], [1.332378, 11.737504, 16.326745], [1.332378, 11.737504, 19.34699], [1.433836, 3.725862, 13.3065], [1.433836, 3.725862, 16.326745], [1.433836, 3.725862, 19.34699], [4.340337, 3.889642, 10.286255], [4.340337, 3.889642, 13.3065], [4.340337, 3.889642, 16.326745], [4.340337, 3.889642, 19.34699], [-1.201941, 7.91515, 13.3065], [-1.201941, 7.91515, 16.326745], [-1.201941, 7.91515, 19.34699], [1.26682, 8.054809, 10.286255], [1.26682, 8.054809, 13.3065], [1.26682, 8.054809, 16.326745], [1.26682, 8.054809, 19.34699], [-1.46854, 11.623596, 13.3065], [-1.46854, 11.623596, 16.326745], [-1.46854, 11.623596, 19.34699], [2.936977, 4.02231, 11.796377], [2.936977, 4.02231, 14.816622], [2.936977, 4.02231, 17.836867], [-0.063631, 7.878767, 11.796377], [-0.063631, 7.878767, 14.816622], [-0.063631, 7.878767, 17.836867], [-0.063631, 7.878767, -0.0], [1.294561, 1.714506, 10.286255], [1.294561, 1.714506, 13.3065], [1.294561, 1.714506, 16.326745], [1.294561, 1.714506, 19.34699], [1.481963, 9.93215, 13.3065], [1.481963, 9.93215, 16.326745], [1.481963, 9.93215, 19.34699], [4.285789, 0.97628, 11.796377], [4.285789, 0.97628, 14.816622], [4.285789, 0.97628, 17.836867], [-1.494694, 10.685983, 11.796377], [-1.494694, 10.685983, 14.816622], [-1.494694, 10.685983, 17.836867], [-1.494694, 10.685983, -0.0], [0.03834, 4.947483, 10.286255], [0.03834, 4.947483, 13.3065], [0.03834, 4.947483, 16.326745], [0.03834, 4.947483, 19.34699], [2.901571, 7.169602, 13.3065], [2.901571, 7.169602, 16.326745], [2.901571, 7.169602, 19.34699]]}, "structure_after_relaxing_A": {"symbols": ["O", "O", "O", "O", "O", "O", "O", "O", "O", "O", "O", "O", "O", "O", "O", "O", "O", "O", "O", "O", "O", "O", "O", "O", "O", "O", "O", "O", "O", "O", "O", "O", "O", "O", "O", "O", "O", "O", "O", "O", "O", "O", "Al", "Al", "Al", "Al", "Al", "Al", "Al", "Al", "Al", "Al", "Al", "Al", "Al", "Al", "Ga", "Ga", "Ga", "Ga", "Ga", "Ga", "Ga", "Ga", "Ga", "Ga", "Ga", "Ga", "Ga", "Ga", "O", "O", "O", "O", "O", "O", "O", "O", "O", "O", "O", "O", "O", "O", "O", "O", "O", "O", "O", "O", "O", "O", "O", "O", "O", "O", "O", "O", "O", "O", "O", "O", "O", "O", "O", "O", "O", "O", "O", "O", "O", "O", "In", "In", "In", "Al", "Al", "Al", "Al", "Al", "Al", "Al", "Al", "Al", "Al", "Al", "Ga", "Ga", "Ga", "Al", "Al", "Al", "Al", "Ga", "Ga", "Ga", "Ga", "Ga", "Ga", "Ga"], "cell": [[5.761, 0.0, 0.0], [-2.910677, 11.787965, 0.0], [0.0, 0.0, 20.857112]], "positions": [[0.200947, 1.842813, -0.028759], [0.206545, 1.900743, 2.920348], [0.19654, 1.929838, 5.87786], [0.204227, 1.845921, 8.824796], [2.726648, 2.05874, 2.925671], [2.729912, 2.069231, 5.87786], [2.721714, 2.036, 8.817553], [0.054799, 5.964215, -0.002679], [0.037081, 5.915768, 2.934466], [0.038425, 5.911523, 5.87786], [0.061437, 5.960666, 8.801908], [2.801233, 5.881853, 2.928731], [2.811898, 5.876442, 5.87786], [2.813679, 5.896835, 8.850734], [0.071391, 9.753285, -0.012524], [0.117962, 9.719016, 2.937376], [0.120411, 9.718734, 5.87786], [0.120785, 9.727612, 8.812088], [2.650623, 9.868768, 2.929218], [2.653783, 9.858127, 5.87786], [2.645605, 9.846595, 8.835417], [1.344705, 11.767815, 1.460763], [1.35656, 11.770425, 4.408395], [1.357156, 11.764731, 7.342344], [1.56356, 3.817003, 1.461351], [1.575749, 3.824751, 4.408395], [1.57102, 3.821593, 7.342591], [1.515057, 3.776296, 10.170863], [4.10117, 3.978014, 1.490465], [4.109122, 3.964144, 4.408395], [4.109451, 3.97299, 7.317142], [-1.268176, 7.829329, 1.459395], [-1.258799, 7.823821, 4.408395], [-1.264013, 7.829667, 7.346892], [-1.236295, 7.867289, 10.297321], [1.27667, 7.985591, 1.442894], [1.274574, 7.963214, 4.408395], [1.276666, 7.969042, 7.348142], [1.489315, -0.043847, 1.383846], [1.493763, 0.017541, 4.408395], [1.496481, -0.004291, 7.363332], [1.462462, -0.076529, 10.381118], [2.916556, 3.997199, 0.04123], [2.925221, 4.008185, 2.94624], [2.932264, 4.009838, 5.87786], [2.923133, 3.997293, 8.758348], [-0.088439, 7.788454, 2.933973], [-0.081942, 7.778127, 5.87786], [-0.079663, 7.814702, 8.812228], [1.371173, 1.838441, 1.44205], [1.373397, 1.884144, 4.408395], [1.370418, 1.856593, 7.355154], [1.482955, 9.914444, 1.442965], [1.476926, 9.903821, 4.408395], [1.477041, 9.906243, 7.350446], [1.475004, 9.915383, 10.324366], [4.312462, 1.050792, -0.025023], [4.327554, 1.066786, 2.932372], [4.32818, 1.07619, 5.87786], [4.314988, 1.053189, 8.823562], [-1.477187, 10.720736, 2.914763], [-1.477857, 10.711776, 5.87786], [-1.486355, 10.699921, 8.848611], [-0.029147, 4.835957, 1.452634], [-0.022519, 4.817793, 4.408395], [-0.024554, 4.831017, 7.354178], [2.864874, 6.968164, 1.450231], [2.872842, 6.970172, 4.408395], [2.870726, 6.969203, 7.352789], [2.881609, 7.064557, 10.281017], [0.169462, 1.831489, 11.801925], [0.174436, 1.753321, 14.816622], [0.173409, 1.802429, 17.84657], [2.659273, 1.880487, 11.808977], [2.643735, 1.851307, 14.816622], [2.653424, 1.866228, 17.835951], [2.718269, 2.034197, -0.021051], [0.051352, 5.94634, 11.780518], [0.087383, 6.000572, 14.816622], [0.050276, 5.951746, 17.867482], [2.826227, 6.112489, 11.83533], [2.847291, 6.13332, 14.816622], [2.823814, 6.109314, 17.808285], [2.806698, 5.898165, -0.05155], [0.076722, 9.764169, 11.787389], [0.082972, 9.7778, 14.816622], [0.075587, 9.764539, 17.856852], [2.67449, 9.886891, 11.814247], [2.672966, 9.877654, 14.816622], [2.668928, 9.896632, 17.83425], [2.679531, 9.899678, -0.035689], [1.340001, 11.750404, 10.295172], [1.333372, 11.738965, 13.30399], [1.332378, 11.737504, 16.326745], [1.330482, 11.753834, 19.354955], [1.452912, 3.73064, 13.290696], [1.433836, 3.725862, 16.326745], [1.509248, 3.771848, 19.471555], [4.221981, 3.931981, 10.086067], [4.337896, 3.882754, 13.290193], [4.340337, 3.889642, 16.326745], [4.20979, 3.93836, 19.5552], [-1.200755, 7.911072, 13.305984], [-1.201941, 7.91515, 16.326745], [-1.240797, 7.866209, 19.349796], [1.266614, 8.007577, 10.31692], [1.261015, 8.050502, 13.308372], [1.26682, 8.054809, 16.326745], [1.269045, 8.020951, 19.345947], [-1.468527, 11.640919, 13.319933], [-1.46854, 11.623596, 16.326745], [-1.450661, 11.669493, 19.32479], [2.968074, 4.030273, 11.744142], [2.936977, 4.02231, 14.816622], [2.958519, 4.019525, 17.886345], [-0.074429, 7.841231, 11.790333], [-0.063631, 7.878767, 14.816622], [-0.077729, 7.849009, 17.854092], [-0.087758, 7.827337, -0.012804], [1.333912, 1.795452, 10.312942], [1.302968, 1.741871, 13.312647], [1.294561, 1.714506, 16.326745], [1.33282, 1.775308, 19.343649], [1.481162, 9.927818, 13.311034], [1.481963, 9.93215, 16.326745], [1.483028, 9.922769, 19.337565], [4.302933, 0.990758, 11.803726], [4.285789, 0.97628, 14.816622], [4.298976, 0.977523, 17.837937], [-1.491137, 10.691089, 11.827751], [-1.494694, 10.685983, 14.816622], [-1.492338, 10.691834, 17.836711], [-1.487088, 10.702927, -0.048818], [0.012231, 4.876938, 10.268973], [0.045346, 4.932496, 13.313075], [0.03834, 4.947483, 16.326745], [0.007092, 4.878734, 19.384521], [2.899685, 7.17208, 13.315111], [2.901571, 7.169602, 16.326745], [2.877528, 7.057048, 19.368301]]}}, "run_times": ["r²SCAN relaxation of a strained layer in the DFT code, 2 runs (20 atoms): 35 s each on 16 vCPUs (AMD EPYC).", "r²SCAN bands and permittivity of a strained layer in the DFT code, 2 runs (20 atoms): 75 to 77 s each on 16 vCPUs (AMD EPYC).", "r²SCAN, HSE06, dielectric-dependent hybrid and spin–orbit levels of a strained layer in the DFT code, 2 runs (20 atoms): 84 to 87 s each on 16 vCPUs (AMD EPYC, Intel Xeon).", "r²SCAN relaxation of the superlattice (140 atoms): 90 s on 16 vCPUs (AMD EPYC)."]}